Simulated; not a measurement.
{"formula": "Cd4P2I3", "space_group": "Pbca", "property": "relaxed structure and ground state", "method": {"name": "LAK", "program": "VASP 6.6.1", "in_general": "The crystal is relaxed with density functional theory in VASP, a plane-wave PAW code, using LAK, a meta-GGA functional, with spin. DFT starts from a learned potential's guess (PET-MAD or PET-OMat) where that lies near the starting structure, and from the starting structure too where the guess goes far. A few collinear magnetic orders are tried wherever a moment survives, and the relaxation keeps the starting symmetry unless such an order lowers it. All this is at 0 K, for perfectly ordered crystals, without zero-point energy, spin–orbit coupling, a Hubbard U or long-range dispersion forces. VASP gives the energies, forces and stresses, and our own optimiser moves the atoms and the cell, with the stress corrected for the finite cutoff.", "caveats": ["Spin–orbit coupling, which is left out, may narrow this gap. In our tests on 207 iodides, pooled over methods from PBE and r²SCAN to hybrids and G₀W₀, it took 0.2 eV off the gap in the median, and up to 0.5."]}, "values": {"volume_Å3_per_atom": 31.16, "density_g_per_cm3": 5.28, "formation_energy_eV_per_atom": -0.509, "band_gap_eV": 1.95, "least_direct_gap_eV": 1.95, "magnetic_order": "none"}, "structure": {"cell": {"a": 12.978, "b": 13.235, "c": 13.061}, "sites": [["Cd", "8c", 0.0431, 0.2133, 0.075], ["Cd", "8c", 0.0862, 0.0582, 0.7909], ["Cd", "8c", 0.0938, 0.5165, 0.9311], ["Cd", "8c", 0.2035, 0.5928, 0.5749], ["P", "8c", 0.0517, 0.5465, 0.4533], ["P", "8c", 0.0961, 0.1025, 0.5983], ["I", "8c", 0.0641, 0.7445, 0.6769], ["I", "8c", 0.1828, 0.0749, 0.2484], ["I", "8c", 0.2467, 0.6789, 0.9304]], "relaxed_in": "LAK", "starting_structure": "a measured one from the Crystallography Open Database", "before_relaxation": {"space_group": "Pbca", "cell": {"a": 12.654, "b": 12.89, "c": 12.725}, "sites": [["Cd", "8c", 0.041, 0.2146, 0.0735], ["Cd", "8c", 0.0881, 0.0579, 0.7902], ["Cd", "8c", 0.0947, 0.5178, 0.9304], ["Cd", "8c", 0.2032, 0.5928, 0.5745], ["P", "8c", 0.0531, 0.5476, 0.452], ["P", "8c", 0.0964, 0.102, 0.5982], ["I", "8c", 0.0631, 0.7485, 0.676], ["I", "8c", 0.1828, 0.0748, 0.247], ["I", "8c", 0.2471, 0.6812, 0.9296]]}}, "measured": ["Measured at an unlisted temperature: a = 12.654 Å, b = 12.890 Å and c = 12.725 Å (Rebbah et al., Acta Crystallographica B, 1980; COD 1001135). The relaxed volume is 8.1% larger. In the measured cell, the relaxed fractional coordinates put every atom within 0.06 Å of its measured place."], "notes_on_the_results": {"notes": ["Relaxed Cd₄P₂I₃: space group Pbca, 72 atoms in the primitive cell, 31.16 Å³ per atom, 5.28 g/cm³", "Neighbours: Cd1 has 2 P at 2.55 Å (167° apart) and 4 I at 3.35 to 3.60 Å [1 more I at 4.02 Å]. Cd2 has 2 P at 2.57 and 2.59 Å (159° apart) and 3 I (1 at 3.17, 1 at 3.25 and 1 at 3.52 Å) [1 more I at 3.94 Å]. Cd3 has 2 P at 2.69 and 2.74 Å, 2 I at 2.91 and 2.92 Å and 1 Cd at 3.06 Å [CdP₂I₂ tetrahedron, angles 92 to 115°]. Cd4 has 2 P at 2.60 and 2.62 Å (146° apart), 3 I (1 at 3.01, 1 at 3.18 and 1 at 3.61 Å) and 1 Cd at 3.54 Å [1 more I at 4.11 Å]. P1 has 1 P at 2.19 Å and 3 Cd (1 at 2.55, 1 at 2.57 and 1 at 2.60 Å). P2 has 5 Cd at 2.55 to 2.74 Å. I1 has 4 Cd (2 at 3.01 to 3.17 and 2 at 3.57 to 3.60 Å, the nearest two 85° apart). I2 and I3 have 4 Cd at 2.91 to 3.61 Å.", "Formation energy: −0.509 eV per atom, from hcp Cd (space group P6_3/mmc), black P (space group Cmce; measured enthalpies usually start from red P or else from white P, which lies higher) and solid I₂ (space group Cmce).", "Magnetism: no moments survive from a start with parallel spins.", "Band gap (LAK): 1.95 eV, direct, at Γ. Spin–orbit coupling, which is left out, may narrow this gap. In our tests on 207 iodides, pooled over methods from PBE and r²SCAN to hybrids and G₀W₀, it took 0.2 eV off the gap in the median, and up to 0.5."]}, "run_times": {"this_calculation": ["The learned potential PET-MAD, first guess at the structure, which DFT may not use (72 atoms): 16 s on 4 vCPUs (AMD EPYC).", "VASP, LAK single point, 2 runs (72 atoms): 30 min (2 k-points, spin-polarised, light settings) and 81 min (3×3×3 k-mesh) on 16 vCPUs (AMD EPYC).", "The learned potential PET-OMat, finite-difference Hessian to precondition DFT's relaxation (72 atoms): 18 s on 4 vCPUs (AMD EPYC).", "VASP, LAK relaxation (72 atoms, 2 k-points, 11 steps): 3.1 h on 16 vCPUs (AMD EPYC).", "VASP, LAK single point with band energies (72 atoms, 4 k-points, bands at 43 k-points): 4.7 h on 16 vCPUs (AMD EPYC).", "Together these used 155 vCPU-hours."]}}